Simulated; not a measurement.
{"formula": "Hf3N4", "space_group": "I-43d", "property": "relaxed structure and ground state", "method": {"name": "PBE+D3", "program": "dft", "in_general": "The crystal is relaxed with density functional theory in a plane-wave PAW code, using PBE+D3, with spin. That is PBE, a GGA functional, with the D3(BJ) correction for dispersion forces. DFT starts from a learned potential's guess (PET-MAD or PET-OMat) where that lies near the starting structure, and from the starting structure too where the guess goes far. A few collinear magnetic orders are tried wherever a moment survives, and the relaxation keeps the starting symmetry unless such an order lowers it. All this is at 0 K, for perfectly ordered crystals, without zero-point energy, spin–orbit coupling or a Hubbard U."}, "values": {"volume_Å3_per_atom": 10.64, "density_g_per_cm3": 13.18, "formation_energy_eV_per_atom": -1.662, "band_gap_eV": 1.07, "least_direct_gap_eV": 1.07, "magnetic_order": "none"}, "structure": {"cell": {"a": 6.68}, "sites": [["Hf", "12a", 0.375, 0, 0.25], ["N", "16c", 0.0686, 0.0686, 0.0686]], "relaxed_in": "PBE+D3", "starting_structure": "a measured one from the Crystallography Open Database", "before_relaxation": {"space_group": "I-43d", "cell": {"a": 6.701}, "sites": [["Hf", "12a", 0.375, 0, 0.25], ["N", "16c", 0.063, 0.063, 0.063]]}}, "measured": ["Measured at an unlisted temperature: a = 6.701 Å (Zerr et al., Nature Materials, 2003; COD 1533300). That crystal was made under high pressure. The relaxed volume is 0.9% smaller. In the measured cell, the relaxed fractional coordinates put every atom within 0.07 Å of its measured place."], "notes_on_the_results": {"notes": ["Relaxed Hf₃N₄: space group I-43d, 14 atoms in the primitive cell, 10.64 Å³ per atom, 13.18 g/cm³", "Neighbours: Hf has 8 N (4 at 2.21 and 4 at 2.42 Å) and 12 Hf (8 at 3.12 and 4 at 3.73 Å). N has 6 Hf (3 at 2.21 and 3 at 2.42 Å).", "Formation energy: −1.662 eV per atom, from hcp Hf (space group P6_3/mmc) and N₂ molecules.", "Magnetism: no moments survive from a start with parallel spins.", "Band gap (PBE+D3): 1.07 eV, direct, at Γ."]}, "run_times": {"this_calculation": ["PBE+D3 single point, 2 runs (14 atoms): 8 s (4×4×4 k-mesh, spin-polarised) and 9 s (7×7×7 k-mesh) on 4 vCPUs (Intel Xeon).", "PBE+D3 relaxation (14 atoms, 4×4×4 k-mesh, 7 steps): 7 s on 4 vCPUs (Intel Xeon).", "PBE+D3 single point with band energies, 2 runs (14 atoms, 4×4×4 k-mesh): 5 s (bands at 2 k-points) and 11 s (bands at 32 k-points) on 4 vCPUs (Intel Xeon).", "s-dftd3, D3 dispersion energies at several volumes (14 atoms): 1 s on 4 vCPUs (AMD EPYC).", "Together these used 2.7 vCPU-minutes."]}}